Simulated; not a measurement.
{"formula": "LaMg6Ag4", "space_group": "P-6m2", "property": "Bader charges", "method": {"name": "r²SCAN, with Bader's analysis of the density", "program": "our DFT code", "known_error": "In our tests on over 100 crystals, our DFT code's and VASP's mean charges of an element differed by 0.01 e in the median, and by about 0.3 e at most, in perchlorates, where our DFT code's match a calculation with all the electrons."}, "notes": ["Sites are numbered by element in the order of the structure's list, and are given only where an element's atoms differ by 0.05 e or more.", "A Bader charge is not an oxidation state: in a salt it's usually smaller, and in an alloy it also counts how the atoms share the space.", "Our own script averages the atoms' charges, and gives any maximum of the density on a bond between two like atoms of a non-metal or metalloid to those atoms.", "Electrons between the atoms, as in an electride, count as an atom's unless the density has a maximum there."], "structure": {"cell": {"a": 7.919, "c": 4.375}, "sites": [["La", "1a", 0, 0, 0], ["Mg", "3j", 0.5331, 0.4669, 0], ["Mg", "3k", 0.2016, 0.7984, 0.5], ["Ag", "1c", "1/3", "2/3", 0], ["Ag", "3k", 0.7972, 0.2028, 0.5]], "relaxed_in": "r²SCAN", "starting_structure": "a calculated one from the Alexandria database"}, "values": {"mean_charges_e": {"La": 1.4, "Mg": 1.39, "Ag": -2.43}, "charges_of_unlike_sites_e": {"Mg1": 1.42, "Mg2": 1.35, "Ag1": -3.23, "Ag2": -2.16}, "mean_basin_volumes_Å3": {"La": 27.3, "Mg": 8.2, "Ag": 40.2}}, "ground_state": {"method": "r²SCAN", "program": "our DFT code", "energy_above_hull_meV_per_atom": 21, "magnetic_order": "none"}, "run_times": {"this_property": ["Our DFT code, r²SCAN single point with Bader charges (11 atoms, 539 k-points): 39 s on 4 vCPUs (AMD EPYC)."]}}